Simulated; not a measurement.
{"formula": "CaAgGe", "space_group": "Pnma", "property": "orbital make-up of the electronic states", "method": {"name": "r²SCAN, with Löwdin's projections of the states", "program": "our DFT code", "known_error": "In our tests on 61 crystals, our DFT code and VASP agreed within 0.05 eV on a centre and 1 point on a share nine times in ten, but another choice of orbitals often changes a share by 10 to 60% of itself, and typically moves a centre by 0.1 eV, or by 0.3 for an early metal's d and 0.7 for a metal's p."}, "notes": ["Our DFT code projects the states on free atoms' orbitals, made orthogonal by Löwdin's method, and our own script averages over energy, so counts and shares are approximate.", "A shell's centre is the mean energy of the middle 80% of its filled states, over all its element's atoms, and its marks are the means around their 10% and 90% points. Its count includes its share of the bonds, so a formally empty shell has one too.", "Energies are from the Fermi level, and states are counted down to −12 eV, or −17 for Ge 4s and Ge 4p. A shell may have gaps between its marks, so its centre is a mean and needn't be a level. Weight in a distant band can pull a mark far out, and the centre too.", "Densities of states are of both spins, and are converged to about 5%, except beside narrow peaks and in dips. Those at the Fermi level are averaged over about 0.1 eV, so beside a steep edge they take in its tail.", "The rest of the states lies in shells that aren't named, such as most elements' outer s, or in no orbital, as between the atoms. Most metals' empty p shells aren't projected on, so their neighbours' counts and shares take in part of that weight.", "The empty d shell of Ca is projected on for the shares, and not for the counts.", "The d shell of Ca is wide enough to take in part of the neighbours' states, so its weight at the Fermi level can be too high."], "structure": {"cell": {"a": 21.539, "b": 4.562, "c": 7.853}, "sites": [["Ca", "4c", 0.0002, 0.25, 0.2201], ["Ca", "4c", 0.1672, 0.25, 0.2913], ["Ca", "4c", 0.3338, 0.25, 0.2063], ["Ag", "4c", 0.0643, 0.25, 0.5814], ["Ag", "4c", 0.2635, 0.25, 0.5869], ["Ag", "4c", 0.4042, 0.25, 0.5801], ["Ge", "4c", 0.1029, 0.25, 0.9106], ["Ge", "4c", 0.2276, 0.25, 0.9159], ["Ge", "4c", 0.4266, 0.25, 0.907]], "relaxed_in": "r²SCAN", "starting_structure": "a calculated one from the Materials Project"}, "values": {"filled_shells": {"Ag 4d": {"electrons_per_atom": 9.8, "centre_eV": -5.24, "lower_mark_eV": -5.7, "upper_mark_eV": -4.3}, "Ge 4s": {"electrons_per_atom": 1.6, "centre_eV": -8.45, "lower_mark_eV": -10.1, "upper_mark_eV": -3.4}, "Ge 4p": {"electrons_per_atom": 3.7, "centre_eV": -2.35, "lower_mark_eV": -5.5, "upper_mark_eV": -0.6}}, "states_at_the_fermi_level_per_eV_per_atom": 0.29, "mean_states_per_eV_per_atom_in_ranges_from_the_fermi_level": {"−1.5 to 0 eV": 0.42, "−0.3 to 0 eV": 0.31, "0 to 0.3 eV": 0.21, "0 to 1.5 eV": 0.3}, "shares_at_the_fermi_level_percent": {"Ge 4p": 54, "Ca 3d": 27, "Ag 4d": 8, "Ge 4s": 2, "the rest": 9}, "states_at_the_fermi_level_per_eV_per_atom_of_its_element": {"Ca 3d": 0.23, "Ag 4d": 0.064, "Ge 4s": 0.02, "Ge 4p": 0.46}}, "ground_state": {"method": "r²SCAN", "program": "our DFT code", "energy_above_hull_meV_per_atom": 0, "magnetic_order": "none"}, "notes_on_the_results": {"notes": ["Within 1.5 eV of the Fermi level the density of states, per eV and atom and averaged over about 0.1 eV, is highest (0.58) at the upper end of that range. Within 1.5 eV of the Fermi level it is lowest (0.097) at +0.40 eV."]}, "run_times": {"this_property": ["Our DFT code, r²SCAN single point with density of states, 2 runs (36 atoms, 120 k-points, 405-point k-mesh for the density of states): 3.3 to 3.4 min each on 16 vCPUs (AMD EPYC).", "Of these, the runs added for the analysis of the shells (methods run: r²SCAN) used 53 vCPU-minutes.", "Of these, the runs added for the analysis of the Fermi level (methods run: r²SCAN) used 54 vCPU-minutes.", "A calculation may also rest on runs that weren't added for it."]}}